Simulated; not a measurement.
{"formula": "Ba3Rh4Ge4", "space_group": "I-43m", "property": "plasma frequency and Fermi velocity", "method": {"name": "r²SCAN", "program": "The DFT code and BoltzTraP2 26.3.1", "known_error": "In our tests on 28 metals, its plasma frequencies missed the measured ones by 13% in the median and were mostly too high, most of all in the magnets Fe and FeSn, at 1.7 and 2.6 times the measured."}, "notes": ["BoltzTraP2 interpolated the bands from 104 irreducible k-points. The sums over the Fermi surface are at 300 K, without spin–orbit coupling. The plasma frequency is Drude's, unscreened. All electrons are taken to have one mean free path λ, which isn't calculated. Correlations that make electrons heavier are left out."], "values": {"plasma_frequency_eV": 2.25, "rms_fermi_velocity_1e5_m_per_s": 3.04, "resistivity_times_mean_free_path_1e-16_ohm_m2": 33.3}, "structure": {"cell": {"a": 7.877}, "sites": [["Ba", "6b", 0, 0.5, 0.5], ["Rh", "8c", 0.1302, 0.1302, 0.1302], ["Ge", "8c", 0.3145, 0.3145, 0.3145]], "relaxed_in": "r²SCAN", "starting_structure": "a calculated one from the Alexandria database"}, "ground_state": {"method": "r²SCAN", "program": "dft", "energy_above_hull_meV_per_atom": 98, "magnetic_order": "none"}, "notes_on_the_results": {"notes": ["On their own k-mesh, these sums have 0.47 states per eV and atom at the Fermi level."]}, "run_times": {"this_property": ["r²SCAN single point with band energies, 2 runs (11 atoms, 6×6×6 k-mesh): 22 s (bands at 20 k-points) and 45 s (bands at 47 k-points) on 4 vCPUs (Intel Xeon).", "r²SCAN single point with band energies, 3 runs (11 atoms, 6×6×6 k-mesh): from 10 s (bands at 104 k-points) to 71 s (bands at 320 k-points) on 16 vCPUs, summing to 2.2 min.", "BoltzTraP2, band interpolation and Boltzmann transport, 3 runs (11 atoms, 5 bands): from 3 s (20 irreducible k-points) to 5 s (104 irreducible k-points) on 4 vCPUs (Intel Xeon), summing to 11 s.", "Together these used 40 vCPU-minutes."]}}